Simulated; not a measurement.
{"formula": "Ti3Ga", "space_group": "I4/mmm", "property": "Bader charges", "method": {"name": "r²SCAN, with Bader's analysis of the density", "program": "our DFT code", "known_error": "In our tests on over 100 crystals, our DFT code's and VASP's mean charges of an element differed by 0.01 e in the median, and by about 0.3 e at most, in perchlorates, where our DFT code's match a calculation with all the electrons."}, "notes": ["Sites are numbered by element in the order of the structure's list, and are given only where an element's atoms differ by 0.05 e or more.", "A Bader charge is not an oxidation state: in a salt it's usually smaller, and in an alloy it also counts how the atoms share the space.", "Our own script averages the atoms' charges, and gives any maximum of the density on a bond between two like atoms of a non-metal or metalloid to those atoms.", "Electrons between the atoms, as in an electride, count as an atom's unless the density has a maximum there."], "caution": "The crystal's structure or ground state is in some doubt; see the notes after the results.", "structure": {"cell": {"a": 3.907, "c": 8.586}, "sites": [["Ti", "2a", 0, 0, 0], ["Ti", "4d", 0, 0.5, 0.25], ["Ga", "2b", 0, 0, 0.5]], "relaxed_in": "r²SCAN", "starting_structure": "a calculated one from the Open Quantum Materials Database"}, "values": {"mean_charges_e": {"Ti": 0.53, "Ga": -1.58}, "charges_of_unlike_sites_e": {"Ti1": 0.49, "Ti2": 0.55}, "mean_basin_volumes_Å3": {"Ti": 14.3, "Ga": 22.7}}, "ground_state": {"method": "r²SCAN", "program": "our DFT code", "energy_above_hull_meV_per_atom": 5, "magnetic_order": "antiferromagnetic"}, "notes_on_the_results": {"notes": ["The remaining notes are on the crystal's structure and ground state.", "The crystal lies 5 meV per atom above another structure of this formula, a measured one (COD 1523233) in space group P6_3/mmc.", "DFT often gives a metal weak moments that the real one lacks, so this one's may not be real.", "In its magnetic order, a distortion strains the crystal by up to 0.8% and shifts atoms by up to 0.01 Å, which is averaged out in the structure that is given."]}, "run_times": {"this_property": ["Our DFT code, r²SCAN single point with Bader charges (8 atoms, 1,600 k-points, spin-polarised): 76 s on 16 vCPUs (Intel Xeon)."]}}